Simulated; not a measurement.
{"material": "amorphous SiO₂/largely crystalline HfO₂ with an oxide layer of 75% Tc and 25% Be", "family": "dipole layers between amorphous silica and largely crystalline hafnia", "design": {"dopant": "Be", "codopant": "Tc", "share": 75}, "added_cations_1e14_per_cm2": {"Be": 1.81, "Tc": 5.44}, "method": "Learned potentials made this structure. NEP89 quenched the two films, and PET-MAD relaxed them, and then, with every mass set to 25 u, melted the middle of the stack at 5000 K, held it at 3200 K for 4.5 ps, cooled it to 1400 K in 9 ps and then to 100 K, and relaxed it. r²SCAN at 500 eV (PAW, Γ point, dipole correction) then relaxed it for up to 12 steps, towards 0.12 eV/Å. Atoms tagged 0 stayed where the potentials put them, and those tagged 2 moved as one body. The undoped stacks' and crystalline oxides' values were calculated beforehand in the DFT code, with the same PAW files. A threshold shift is the vacuum step of a blank, which is the same stack with a layer of HfO₂, less this stack's. In trials with Tc alone, no chain of bonds joined the silica to the hafnia in 8 of 11 cells. The shift of such a cell is that of two separate faces with the oxide between them, and not of a bonded gate stack.", "check_against_measurements": "This method missed its check: for six elements, differences between mean shifts were 0.32 V off, where 0.25 was allowed and predicting no change gives 0.44. That supports a large change's direction, and not its size. The other quantities are unchecked. No measured shift was compared for Be. No measured shift was compared for Tc.", "limits": "There is no silicon channel, gate metal or fixed charge, and the layer was put at the interface by hand. The potentials have no explicit long-range electrostatics. PET-MAD's energies favour large dipoles more than r²SCAN's do, so it probably exaggerates differences between layers. The slab's free faces can set its gap. The melt's height is fixed by an assumed volume for each oxide, which the added thickness mostly repeats.", "note": "This is one small glass. Its step scatters from glass to glass by 0.6 to 1.2 V, depending on the layer, so only the mean of many is a prediction. A state's shares are as the DFT code divides it among the atoms, and another division would give other shares.", "zero_of_the_shifts": "The blank only adds HfO₂ to HfO₂, which should shift nothing, yet its vacuum step lies 0.26 ± 0.05 V from that of the stack with no layer, for an unknown cause. So the zero of these shifts is unsure by about that much, and those from the blank were mostly more negative than the measured ones.", "left_out_of_the_mean_because": "the gap was under 0.2 eV", "r2SCAN": {"vacuum_step_hafnia_less_silica_eV": -2.135, "slab_gap_eV": 0.147, "highest_filled_state_shares": {"O": 0.44, "Si": 0.0, "Hf": 0.02, "Tc": 0.54, "Be": 0.0}, "lowest_empty_state_shares": {"O": 0.46, "Si": 0.0, "Hf": 0.03, "Tc": 0.51, "Be": 0.0}, "threshold_shift_V": 0.906, "largest_force_left_eV_per_angstrom": 0.398, "dopants": {"Be": {"effective_coordination_number": 3.32, "oxygen_bond_angstrom": 1.596, "share_of_its_oxygens_on_Si": 0.0, "share_of_its_oxygens_on_Hf": 1.0}, "Tc": {"effective_coordination_number": 3.74, "oxygen_bond_angstrom": 1.726, "share_of_its_oxygens_on_Si": 0.0, "share_of_its_oxygens_on_Hf": 0.39}}, "Si_O_Si_bridges": 47, "oxygens_on_one_Si": 2, "O_O_bonds": 1}, "structure_from_the_learned_potentials": {"cell_angstrom": [10.5, 10.5, 31.0], "elements": "O Si O O Si Si O O O O O Si O Si O Si O O Si O O O O Si Si O Si O Si O Si O O O Si Si O O Si O O O Si O Si O Si Si Si O O O Si Si O O O Si O O O O O O O Si O O O O O O O O O Hf Hf O O O O O O O O Hf O O O O O O O Hf O O O O O O Hf Hf O O O O Hf O Hf Hf O O O Hf Hf O O O O Hf O O O Hf O Hf O O O Hf Hf Hf O Hf O Hf O Hf Hf Hf Hf O O Hf O Tc Tc O Tc O O Tc O Be O O O O O O O O O O O Tc O O O O O O Tc Be O", "tags": "1000001100100110001011011011110010101011100100010011000011100010000010102122111222221221122212122111122111111221111212211121222222222211112211111111111111111111111111111111111", "positions_angstrom": [[8.388, 9.464, 9.498], [5.124, 1.172, 6.102], [5.323, 3.706, 8.44], [8.865, 1.651, 5.805], [7.66, 2.62, 6.324], [10.136, 1.412, 6.775], [7.595, 1.51, 12.281], [3.6, 0.462, 10.287], [8.237, 4.099, 6.071], [4.528, 6.225, 8.446], [0.17, 8.573, 12.224], [8.641, 9.618, 7.932], [7.549, 8.554, 5.08], [3.39, 0.966, 11.813], [2.994, 2.525, 11.817], [0.167, 6.698, 8.466], [8.772, 8.165, 7.23], [3.753, 8.69, 8.907], [2.877, 9.973, 9.249], [9.89, 0.076, 7.653], [9.852, 4.303, 10.047], [4.922, 0.971, 12.412], [0.75, 8.021, 7.67], [9.771, 7.433, 11.459], [0.699, 10.098, 11.947], [2.434, 0.303, 7.966], [7.298, 8.718, 10.435], [8.195, 7.836, 11.443], [2.292, 3.538, 10.776], [3.314, 4.346, 9.843], [5.025, 7.752, 8.49], [9.002, 6.321, 5.262], [6.131, 1.788, 10.161], [10.246, 2.674, 7.804], [9.141, 1.82, 11.882], [6.013, 2.256, 8.637], [10.108, 0.666, 12.497], [3.163, 4.462, 7.043], [10.269, 2.844, 9.417], [1.383, 4.532, 11.679], [6.49, 9.844, 11.239], [3.552, 1.296, 5.722], [1.809, 5.321, 6.74], [2.208, 0.023, 12.476], [9.44, 5.14, 6.29], [1.423, 5.681, 8.293], [2.34, 0.419, 6.356], [10.258, 4.555, 11.63], [8.935, 7.883, 5.621], [7.305, 10.165, 7.207], [0.674, 10.311, 10.301], [9.59, 3.294, 12.434], [4.047, 4.688, 8.435], [1.264, 8.144, 6.121], [5.156, 1.198, 7.74], [0.493, 4.634, 6.02], [6.229, 7.869, 9.575], [6.291, 0.912, 11.515], [9.318, 1.81, 10.253], [9.471, 5.82, 7.767], [0.996, 1.225, 5.95], [10.416, 8.448, 5.217], [9.813, 5.99, 12.212], [2.024, 6.709, 5.874], [6.22, 2.295, 5.612], [6.49, 9.203, 6.159], [7.465, 2.416, 7.928], [5.609, 8.139, 7.015], [10.284, 7.16, 9.947], [2.268, 9.375, 5.833], [1.323, 2.631, 9.837], [5.518, 10.246, 5.424], [4.391, 5.019, 25.87], [2.886, 1.339, 21.569], [6.876, 10.268, 24.102], [8.35, 3.269, 25.489], [9.224, 6.721, 21.749], [2.869, 1.281, 18.902], [0.08, 8.462, 22.331], [1.626, 3.265, 24.103], [4.393, 8.517, 25.866], [6.873, 3.27, 24.106], [9.598, 3.277, 23.902], [4.394, 1.518, 25.867], [4.786, 7.019, 20.021], [5.761, 5.019, 24.397], [4.351, 10.27, 23.91], [0.358, 1.183, 15.294], [2.207, 7.227, 16.725], [1.626, 6.765, 24.106], [1.951, 1.513, 25.917], [9.646, 1.52, 25.855], [8.158, 8.938, 21.375], [0.512, 5.016, 24.388], [7.533, 3.778, 20.022], [7.205, 8.52, 25.918], [1.95, 5.013, 25.918], [8.263, 1.522, 21.731], [5.469, 8.507, 22.238], [7.351, 6.573, 20.77], [1.178, 8.368, 20.612], [0.515, 8.514, 24.386], [4.347, 6.771, 23.911], [1.872, 5.044, 14.976], [8.182, 4.91, 22.238], [0.243, 4.996, 21.99], [3.804, 10.101, 18.316], [0.306, 1.705, 22.198], [9.237, 3.258, 21.888], [0.516, 1.515, 24.385], [7.206, 1.518, 25.916], [2.126, 3.546, 20.232], [0.263, 1.23, 18.062], [6.487, 8.336, 20.475], [4.078, 3.203, 21.749], [1.951, 8.516, 25.917], [2.764, 7.429, 14.026], [6.875, 6.768, 24.107], [1.628, 10.266, 24.1], [3.567, 3.287, 18.445], [7.744, 1.335, 18.655], [5.483, 5.043, 22.15], [9.644, 5.021, 25.862], [1.301, 1.661, 20.322], [9.646, 8.517, 25.858], [8.352, 6.767, 25.49], [4.346, 3.274, 23.912], [9.598, 6.769, 23.901], [7.204, 5.018, 25.92], [3.096, 3.264, 25.496], [8.352, 10.267, 25.487], [5.763, 1.518, 24.395], [9.602, 10.269, 23.901], [3.098, 10.264, 25.493], [2.956, 4.917, 22.173], [3.251, 6.885, 18.664], [2.894, 8.613, 21.811], [3.893, 6.7, 21.853], [3.098, 6.764, 25.496], [5.764, 8.519, 24.395], [4.218, 10.334, 21.858], [6.994, 7.76, 15.724], [5.318, 1.52, 22.288], [9.389, 10.423, 21.855], [4.603, 8.176, 17.503], [2.826, 6.374, 15.325], [5.312, 0.883, 15.322], [10.006, 2.838, 19.928], [5.475, 4.152, 15.29], [8.61, 3.64, 17.442], [4.878, 3.413, 16.86], [8.459, 2.836, 18.903], [6.342, 2.278, 15.055], [1.7, 4.93, 21.17], [4.558, 5.908, 15.628], [0.352, 10.279, 20.396], [5.168, 0.478, 17.063], [4.813, 3.304, 19.93], [3.057, 5.094, 18.023], [2.351, 10.316, 16.697], [2.238, 6.463, 20.415], [2.42, 8.774, 18.986], [4.596, 3.917, 13.88], [5.97, 10.036, 14.582], [10.207, 7.137, 20.134], [6.301, 7.499, 17.218], [7.13, 8.456, 18.449], [6.426, 5.888, 17.687], [6.994, 4.816, 15.086], [2.172, 2.723, 16.729], [4.99, 9.917, 19.97], [1.623, 9.213, 9.998], [1.298, 1.228, 16.671], [6.869, 5.246, 21.456], [3.742, 1.176, 14.798]]}, "structure_after_r2SCAN": {"cell_angstrom": [10.5, 10.5, 31.0], "elements": "O Si O O Si Si O O O O O Si O Si O Si O O Si O O O O Si Si O Si O Si O Si O O O Si Si O O Si O O O Si O Si O Si Si Si O O O Si Si O O O Si O O O O O O O Si O O O O O O O O O Hf Hf O O O O O O O O Hf O O O O O O O Hf O O O O O O Hf Hf O O O O Hf O Hf Hf O O O Hf Hf O O O O Hf O O O Hf O Hf O O O Hf Hf Hf O Hf O Hf O Hf Hf Hf Hf O O Hf O Tc Tc O Tc O O Tc O Be O O O O O O O O O O O Tc O O O O O O Tc Be O", "tags": "1000001100100110001011011011110010101011100100010011000011100010000010102122111222221221122212122111122111111221111212211121222222222211112211111111111111111111111111111111111", "positions_angstrom": [[8.379, 9.47, 9.496], [5.124, 1.172, 6.102], [5.323, 3.706, 8.44], [8.865, 1.651, 5.805], [7.66, 2.62, 6.324], [10.136, 1.412, 6.775], [7.577, 1.523, 12.285], [3.584, 0.454, 10.291], [8.237, 4.099, 6.071], [4.528, 6.225, 8.446], [0.166, 8.573, 12.213], [8.641, 9.618, 7.932], [7.549, 8.554, 5.08], [3.381, 0.959, 11.818], [2.995, 2.522, 11.807], [0.167, 6.698, 8.466], [8.772, 8.165, 7.23], [3.753, 8.69, 8.907], [2.87, 9.968, 9.25], [9.89, 0.076, 7.653], [9.848, 4.3, 10.041], [4.9, 0.95, 12.438], [0.75, 8.021, 7.67], [9.76, 7.433, 11.455], [0.685, 10.102, 11.944], [2.434, 0.303, 7.966], [7.29, 8.732, 10.438], [8.188, 7.843, 11.44], [2.286, 3.532, 10.772], [3.306, 4.342, 9.834], [5.025, 7.752, 8.49], [9.002, 6.321, 5.262], [6.107, 1.792, 10.167], [10.246, 2.674, 7.804], [9.122, 1.826, 11.881], [6.013, 2.256, 8.637], [10.09, 0.667, 12.491], [3.163, 4.462, 7.043], [10.262, 2.838, 9.419], [1.376, 4.532, 11.666], [6.485, 9.856, 11.243], [3.552, 1.296, 5.722], [1.809, 5.321, 6.74], [2.19, 0.022, 12.472], [9.44, 5.14, 6.29], [1.423, 5.681, 8.293], [2.34, 0.419, 6.356], [10.252, 4.555, 11.623], [8.935, 7.883, 5.621], [7.305, 10.165, 7.207], [0.665, 10.311, 10.295], [9.585, 3.295, 12.425], [4.047, 4.688, 8.435], [1.264, 8.144, 6.121], [5.156, 1.198, 7.74], [0.493, 4.634, 6.02], [6.223, 7.878, 9.577], [6.266, 0.922, 11.534], [9.303, 1.811, 10.251], [9.471, 5.82, 7.767], [0.996, 1.225, 5.95], [10.416, 8.448, 5.217], [9.804, 5.99, 12.2], [2.024, 6.709, 5.874], [6.22, 2.295, 5.612], [6.49, 9.203, 6.159], [7.465, 2.416, 7.928], [5.609, 8.139, 7.015], [10.273, 7.16, 9.942], [2.268, 9.375, 5.833], [1.313, 2.624, 9.842], [5.518, 10.246, 5.424], [3.756, 4.819, 26.5], [2.29, 1.009, 22.111], [6.241, 10.068, 24.732], [7.716, 3.068, 26.119], [8.693, 6.457, 22.338], [2.44, 1.09, 19.43], [-0.507, 8.256, 22.936], [0.991, 3.065, 24.733], [3.758, 8.317, 26.496], [6.238, 3.069, 24.736], [8.963, 3.076, 24.532], [3.759, 1.318, 26.497], [4.233, 6.8, 20.638], [5.126, 4.819, 25.026], [3.716, 10.07, 24.539], [-0.029, 1.139, 15.913], [1.717, 6.788, 17.378], [0.991, 6.564, 24.735], [1.316, 1.313, 26.547], [9.011, 1.32, 26.485], [7.555, 8.83, 21.922], [-0.123, 4.815, 25.018], [6.974, 3.524, 19.935], [6.57, 8.319, 26.548], [1.315, 4.812, 26.548], [7.691, 1.307, 22.306], [4.895, 8.301, 22.856], [6.791, 6.417, 21.447], [0.636, 8.169, 21.203], [-0.12, 8.314, 25.016], [3.712, 6.57, 24.541], [1.572, 5.14, 15.142], [7.599, 4.564, 22.617], [-0.329, 4.852, 22.704], [3.319, 9.808, 18.867], [-0.272, 1.448, 22.836], [8.723, 2.956, 22.488], [-0.119, 1.314, 25.015], [6.571, 1.317, 26.546], [1.473, 3.281, 21.196], [-0.073, 1.243, 18.676], [5.922, 8.153, 21.041], [3.321, 2.934, 22.407], [1.316, 8.316, 26.547], [2.667, 7.662, 14.885], [6.24, 6.568, 24.737], [0.993, 10.065, 24.73], [3.419, 2.981, 18.952], [7.534, 1.031, 18.921], [4.913, 4.957, 22.839], [9.009, 4.82, 26.492], [0.787, 1.44, 20.824], [9.011, 8.316, 26.488], [7.717, 6.566, 26.12], [3.711, 3.073, 24.542], [8.964, 6.569, 24.531], [6.569, 4.818, 26.55], [2.461, 3.064, 26.126], [7.717, 10.066, 26.117], [5.128, 1.317, 25.025], [8.967, 10.068, 24.531], [2.463, 10.064, 26.123], [2.383, 4.767, 22.895], [2.697, 6.589, 19.28], [2.311, 8.414, 22.428], [3.337, 6.5, 22.47], [2.463, 6.564, 26.126], [5.129, 8.318, 25.025], [3.672, 10.093, 22.465], [6.5, 7.596, 16.314], [4.674, 1.305, 22.945], [8.849, 10.205, 22.452], [4.052, 7.884, 18.124], [2.522, 6.306, 15.874], [4.966, 0.606, 15.785], [9.465, 2.651, 20.525], [5.178, 3.969, 15.925], [8.59, 3.285, 17.733], [4.804, 3.17, 17.628], [8.153, 2.577, 19.188], [5.918, 2.073, 15.622], [1.126, 4.725, 21.918], [4.194, 5.727, 16.326], [-0.2, 10.075, 20.987], [4.642, 0.137, 17.507], [4.236, 3.097, 20.709], [2.639, 4.714, 18.828], [1.856, 10.133, 17.234], [1.672, 6.246, 21.051], [1.886, 8.55, 19.576], [4.005, 3.711, 14.733], [5.79, 9.872, 15.02], [9.648, 6.925, 20.743], [5.797, 7.22, 17.774], [6.536, 8.24, 19.05], [6.05, 5.633, 18.262], [6.645, 4.685, 15.566], [1.993, 2.496, 17.181], [4.43, 9.712, 20.56], [1.609, 9.214, 9.993], [0.952, 1.128, 17.252], [6.254, 5.14, 22.138], [3.472, 0.849, 15.07]]}, "run_times": ["melt and quench of 2 cells with the learned potential PET-MAD, 64 runs (175 atoms): 2,237 to 7,540 s each on 4 vCPUs (AMD EPYC, Intel Xeon).", "r²SCAN relaxation, 126 runs (175 atoms): 213 to 1,659 s each on 16 vCPUs (AMD EPYC, Intel Xeon).", "HSE06 single point, 3 runs (175 atoms): 982 to 1,616 s each on 16 vCPUs (AMD EPYC, Intel Xeon)."]}